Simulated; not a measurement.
{"formula": "C14H4Cl2N2O6", "space_group": "P2_1/c", "property": "Bader charges", "method": {"name": "r²SCAN+rVV10, with Bader's analysis of the density", "program": "our DFT code", "known_error": "In our tests on over 100 crystals, our DFT code's and VASP's mean charges of an element differed by 0.01 e in the median, and by about 0.3 e at most, in perchlorates, where our DFT code's match a calculation with all the electrons."}, "notes": ["Sites are numbered by element in the order of the structure's list, and are given only where an element's atoms differ by 0.05 e or more.", "A Bader charge is not an oxidation state: in a salt it's usually smaller, and in an alloy it also counts how the atoms share the space.", "Our own script averages the atoms' charges, and gives any maximum of the density on a bond between two like atoms of a non-metal or metalloid to those atoms.", "The remaining notes are on the crystal's structure and ground state.", "In a crystal of molecules, the gap in r²SCAN+rVV10 was typically 35 to 45% narrower than by G₀W₀ in our tests."], "values": {"mean_charges_e": {"C": 0.22, "H": 0.14, "O": -0.69, "N": 0.42, "Cl": -0.16}, "charges_of_unlike_sites_e": {"C1": 0.04, "C2": 0.09, "C3": 1.06, "C4": 0.05, "C5": 0.06, "C6": 0.21, "C7": 0.03, "O1": -1.14, "O2": -0.5, "O3": -0.44}, "mean_basin_volumes_Å3": {"C": 9.5, "H": 5.9, "O": 15.9, "N": 6.2, "Cl": 27.9}}, "structure": {"cell": {"a": 5.858, "b": 11.328, "c": 9.735, "beta": 95.28}, "sites": [["C", "4e", 0.0118, 0.1303, 0.4933], ["C", "4e", 0.0237, 0.2464, 0.9804], ["C", "4e", 0.1357, 0.5709, 0.9126], ["C", "4e", 0.1511, 0.0601, 0.4156], ["C", "4e", 0.1764, 0.1939, 0.8973], ["C", "4e", 0.3019, 0.1158, 0.3347], ["C", "4e", 0.3189, 0.2373, 0.3249], ["H", "4e", 0.1829, 0.0988, 0.8902], ["H", "4e", 0.4407, 0.2225, 0.7615], ["O", "4e", 0.2376, 0.6249, 0.8286], ["O", "4e", 0.3636, 0.5123, 0.184], ["O", "4e", 0.4114, 0.043, 0.1302], ["N", "4e", 0.4585, 0.0487, 0.2542], ["Cl", "4e", 0.1523, 0.6515, 0.4413]], "relaxed_in": "r²SCAN+rVV10", "starting_structure": "a measured one from the Crystallography Open Database"}, "ground_state": {"method": "r²SCAN+rVV10", "program": "our DFT code", "energy_above_hull_meV_per_atom": 497, "magnetic_order": "none"}, "notes_on_the_results": {"notes": ["The remaining notes are on the crystal's structure and ground state.", "The crystal's relaxation began in space group P2_1 with 56 atoms in the primitive cell, and ended within 0.03 Å of the higher symmetry of space group P2_1/c."]}, "run_times": {"this_property": ["Our DFT code, r²SCAN+rVV10 single point with Bader charges (56 atoms, 60 k-points): 80 s on 16 vCPUs (Intel Xeon)."]}}